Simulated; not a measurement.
{"formula": "Y2ZrIr4Ge3", "space_group": "P-4m2", "property": "optical response and colour of a metal", "method": {"name": "r²SCAN", "program": "dft", "known_error": "In our tests on 21 metals, its reflectance near 633 nm missed the measured one by 4 percentage points in the median, but by 19 to 28 in copper, TiN and AuAl₂, and in an earlier test by 38 in VN."}, "notes": ["The spectrum is that of independent particles, without local fields or spin–orbit coupling. The free electrons' damping isn't calculated, but taken as 0.1 eV. The transitions between bands are smeared by 0.1 eV, and their lifetimes, which would smooth peaks and dips, are left out.", "A reflectance is a flat surface's at normal incidence, and the colour is that of its mirror reflection in daylight. They and ε are means over polarisations. The film is free-standing and has that mean ε, and the sunlight is AM1.5G. The sphere is far smaller than the wavelength, and a value for a range is a mean over photon energy. The dip is the lowest clear local minimum from 390 to 750 nm, and its place is only rough.", "The lowest plasmon is taken as the first energy at which ε₁ rises through zero with an ε₂ under 2, or under 5 if that zero is sharp. The strongest peak of energy loss can lie far higher. Over 8 eV ε₁ often grazes zero, so the plasmon can be many eV wide, and another zero could have counted. Its energy hasn't been tested against measurement."], "structure": {"cell": {"a": 4.107, "c": 10.959}, "sites": [["Y", "2g", 0, 0.5, 0.2705], ["Zr", "1a", 0, 0, 0], ["Ir", "1c", 0.5, 0.5, 0.5], ["Ir", "1d", 0, 0, 0.5], ["Ir", "2g", 0, 0.5, 0.848], ["Ge", "1b", 0.5, 0.5, 0], ["Ge", "2g", 0, 0.5, 0.6263]], "relaxed_in": "r²SCAN", "starting_structure": "a calculated one from the Alexandria database"}, "values": {"unscreened_plasma_energy_of_free_electrons_eV": 3.02, "least_unscreened_plasma_energy_over_polarisations_eV": 2.4, "polarisation_of_plasmon_and_onset": "across c", "lowest_plasmon_eV": 17.56, "interband_onset_eV": null, "reflectance_percent": {"450 nm": 49, "550 nm": 43, "633 nm": 43, "650 nm": 43}, "permittivity_at_633_nm": {"ε1": 8.4, "ε2": 14}, "dip_in_reflectance": {"wavelength_nm": 570, "reflectance_percent": 42}, "interband_ε2": {"0.5 eV": 40, "0.75 eV": 29, "1 eV": 25, "1.25 eV": 19, "1.5 eV": 13, "2 eV": 14, "3 eV": 16, "5 eV": 11}, "colour_CIELAB": {"L*": 72, "a*": 1, "b*": -6, "C*": 6}, "sunlight_absorbed_by_an_opaque_piece_percent": 52, "daylight_through_a_10_nm_film_percent": 29, "width_of_hyperbolic_range_eV": 0.0, "absorption_of_a_small_sphere_in_water_um2_per_um3": {"400 to 700 nm": 11, "700 to 1350 nm": 6.2}, "mean_interband_ε2_from_800_to_2500_nm": 24}, "ground_state": {"method": "r²SCAN", "program": "dft", "energy_above_hull_meV_per_atom": 53, "magnetic_order": "none"}, "notes_on_the_results": {"notes": ["The free electrons' plasma energy is 3.02 eV (3.3 across c and 2.4 along c). The plasmon is given for light polarised across c, where the crystal conducts best. That polarisation's ε₁ first rises through zero at 0.94 eV, but with an ε₂ of 17 that is too damped to count as a plasmon. The lowest zero that is sharp, or has little loss, is the plasmon at 17.56 eV.", "Up to 8 eV, the mean ε₂ of the transitions between bands has a local peak of 19 at 2.7 eV. For light polarised across c, the ε₂ of the transitions between bands is already over 1 at 0.3 eV, the lowest energy that is looked at, so no onset is given. A clear window, in which it stays under 1 just above the plasmon, is looked for only where the plasmon lies under 5 eV.", "The absorption of a small sphere of it in water has no strong, clear peak between 0.5 and 5 eV, but rises to 43 μm² per μm³ by 5 eV. The sphere's plasmon needs ε₁ near −3.5 and a small ε₂.", "From 3.72 eV to 4.70 eV, ε₁ is negative for one polarisation and positive for another, and that is the widest of several such stretches. But to count as hyperbolic it has to be larger in size than ε₂ in both, and no such range is 0.05 eV wide. Within that stretch it comes nearest at 3.88 eV, where ε is 2.5 + 12i across c and −2.5 + 13i along c."]}, "run_times": {"this_property": ["r²SCAN single point with independent-particle optics (10 atoms, 324 k-points, 162-point k-mesh for the optics, 164 bands, k·p interpolation between the k-points): 1.7 min on 4 vCPUs (AMD EPYC)."]}}